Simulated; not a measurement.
{"material": "amorphous Hf₅₃Si₂₄Al₂₃ oxide", "family": "amorphous high-κ oxides", "design": {"base": "Hf", "second": "Al", "second_percent": 23, "third": "Si", "third_percent": 24, "fourth": null, "fourth_percent": 0, "nitrogen": 0}, "nominal_atomic_percent": {"Al": 7.97, "Hf": 18.37, "O": 65.34, "Si": 8.32}, "method": "One cell of this glass, which learned potentials quenched from the melt and DFT then relaxed. One cell's values scatter about the glass's. Springs kept the hot anions from pairing. So fast a quench leaves more disorder than a real glass has, and the composition may really crystallise or unmix. VASP then calculated the cells in r²SCAN+rVV10 at one k-point, without spin. A learned potential proposes how the ions follow a strain or a field, and directions in which it slides are pinned. That can leave one cell's modulus a fifth too high. The moduli are Voigt's averages, an upper bound. Neighbours are counted within 1.32 times the cation's usual distance to its three nearest anions, and their means are over the cations. The mean bond length averages each kind of bond's median. The formation energy is from the elements' crystals and molecules, with no correction. The electrons' responses are plain r²SCAN's. The spectrum is of independent electrons on a finer mesh, with the empty bands raised by HSE06's shift. Tauc's line is fitted where α is 30,000 to 200,000 per cm, and no gap is given where it ends well below the cells' lowest transitions. The index is at 633 nm, from ε∞ in a finite field, with that spectrum's dispersion.", "check_against_measurements": {"summary": "Against measurements on dense films and bulk glasses of oxides and oxynitrides, this method's mean error, and its root-mean-square error in a change, were: density 1% low and 5% (45 cases); Young's modulus 18% low and 21% (29 cases); index 1% high and 3% (34 cases); dielectric constant κ 3% low and 37% (76 cases); Tauc gap 13% low and 23% (31 cases, and 1 with no value). Over amorphous materials of all sorts, they were 1% high and 2% for 50 bond lengths, and 1% high and 13% for 53 coordination numbers. No formation energy or thermal conductivity was compared.", "properties": {"density": {"bar": "met", "least_change_taken_as_resolved": "12%"}, "Young's modulus": {"bar": "missed, with an error in a change of 21% (23% among films), against a bar of 11% and 64% for predicting no change", "least_change_taken_as_resolved": "26%"}, "refractive index": {"bar": "missed, with an error in a change of 4.1% among films, against a bar of 3.5% and 19% for predicting no change", "least_change_taken_as_resolved": "7%"}, "dielectric constant κ": {"bar": "missed, with an error in a change of 37% (45% among films), against a bar of 15% and 90% for predicting no change", "least_change_taken_as_resolved": "57%"}, "Tauc gap": {"bar": "missed, with an error in a change of 23%, against a bar of 9% and 39% for predicting no change", "least_change_taken_as_resolved": "26%"}, "mean bond length": {"bar": "missed, with an error in a change of 2.7% among films, against a bar of 2% and 22% for predicting no change", "least_change_taken_as_resolved": "4%"}, "mean coordination number": {"bar": "missed, with an error in a change of 13% (15% among films), against a bar of 10% and 69% for predicting no change", "least_change_taken_as_resolved": "17%"}}}, "atoms_in_the_cell": {"Al": 8, "Hf": 18, "O": 64, "Si": 8}, "density_g_per_cm3": 6.282, "youngs_modulus_gpa": 116.066, "mean_coordination": 5.235, "mean_bond_length_angstrom": 1.947, "formation_energy_ev_per_atom": -3.416, "static_dielectric_constant": 11.472, "refractive_index": 1.843, "tauc_gap_ev": 5.927, "bulk_modulus_gpa": 106.824, "shear_modulus_gpa": 44.001, "electronic_dielectric_constant": 3.322, "hse06_gap_between_levels_at_gamma_ev": 5.738, "failures": [], "structure_from_the_learned_potential": {"cubic_cell_side_angstrom": 10.725, "positions_angstrom": {"Al": [[5.354, 10.351, 8.262], [5.536, 8.958, 5.437], [2.908, 10.124, 3.401], [7.127, 6.506, 6.078], [4.92, 6.145, 4.107], [2.394, 1.63, 5.079], [2.864, 1.843, 8.048], [9.55, 0.704, 0.721]], "Hf": [[5.618, 0.537, 3.732], [9.136, 8.411, 5.122], [4.056, 7.069, 7.618], [0.924, 4.481, 3.392], [8.021, 0.735, 6.223], [3.326, 0.757, 0.134], [3.621, 2.929, 2.558], [9.036, 3.307, 8.901], [6.52, 2.8, 0.811], [1.005, 3.189, 0.221], [5.541, 3.268, 5.11], [9.513, 4.401, 6.036], [6.731, 10.256, 0.543], [7.488, 8.318, 8.572], [6.135, 4.457, 8.001], [3.611, 5.379, 10.721], [1.131, 9.922, 6.314], [1.793, 6.75, 5.621]], "O": [[9.652, 10.291, 5.801], [6.964, 1.852, 4.872], [6.936, 0.172, 7.734], [1.508, 6.45, 3.486], [9.021, 8.309, 3.218], [7.88, 8.127, 6.66], [2.313, 7.026, 0.913], [1.81, 4.626, 9.71], [2.6, 3.461, 7.412], [5.602, 2.376, 2.699], [4.267, 4.397, 3.943], [8.169, 6.793, 9.491], [7.829, 1.192, 0.333], [9.72, 3.448, 4.172], [6.436, 4.887, 5.795], [9.094, 9.313, 9.091], [5.075, 6.486, 0.61], [6.116, 6.61, 7.661], [8.206, 4.763, 7.624], [7.435, 5.33, 0.712], [2.493, 8.444, 6.65], [1.929, 2.908, 3.963], [2.895, 9.586, 0.07], [3.279, 7.386, 9.439], [7.061, 3.371, 9.526], [0.603, 10.174, 8.149], [0.612, 5.072, 5.373], [7.925, 3.214, 2.142], [10.082, 2.218, 10.281], [5.34, 1.07, 0.263], [6.246, 10.104, 2.359], [1.996, 8.877, 2.679], [6.0, 9.304, 9.613], [3.75, 0.596, 2.406], [6.033, 7.369, 4.958], [1.727, 0.106, 4.482], [0.307, 8.134, 5.484], [2.105, 1.045, 6.692], [0.762, 8.203, 9.83], [4.04, 0.659, 8.69], [4.577, 3.703, 0.723], [9.525, 6.991, 1.009], [6.86, 10.074, 5.059], [4.418, 5.181, 8.839], [10.505, 3.801, 1.877], [1.952, 6.028, 7.517], [7.112, 7.849, 1.338], [8.95, 2.394, 6.977], [5.297, 2.955, 7.054], [0.035, 4.121, 7.768], [0.145, 10.549, 10.725], [2.132, 1.953, 9.641], [8.708, 9.705, 1.034], [6.247, 5.784, 2.952], [2.306, 4.481, 1.721], [8.802, 6.213, 5.396], [5.064, 8.951, 7.172], [9.794, 1.343, 2.345], [9.716, 4.767, 10.184], [3.939, 7.153, 3.064], [3.794, 6.344, 5.702], [4.32, 9.772, 4.457], [2.16, 1.998, 1.318], [4.108, 1.805, 4.73]], "Si": [[10.657, 9.583, 9.478], [8.682, 8.221, 1.678], [2.479, 7.378, 2.526], [9.366, 2.846, 2.663], [8.783, 5.946, 10.707], [1.61, 4.534, 8.054], [2.259, 8.169, 10.409], [6.397, 6.356, 1.496]]}}, "structure_relaxed_by_dft": {"cubic_cell_side_angstrom": 10.733, "positions_angstrom": {"Al": [[5.347, 10.358, 8.276], [5.533, 8.969, 5.442], [2.913, 10.137, 3.404], [7.134, 6.52, 6.093], [4.937, 6.162, 4.114], [2.405, 1.637, 5.099], [2.826, 1.814, 8.076], [9.548, 0.703, 0.724]], "Hf": [[5.632, 0.543, 3.741], [9.141, 8.397, 5.118], [4.054, 7.07, 7.619], [0.917, 4.48, 3.403], [8.024, 0.732, 6.228], [3.31, 0.758, 0.157], [3.618, 2.942, 2.563], [9.042, 3.304, 8.909], [6.509, 2.774, 0.804], [0.999, 3.202, 0.232], [5.573, 3.283, 5.079], [9.518, 4.398, 6.045], [6.73, 10.246, 0.55], [7.483, 8.331, 8.571], [6.145, 4.457, 8.006], [3.614, 5.375, 10.722], [1.107, 9.924, 6.299], [1.795, 6.756, 5.625]], "O": [[9.653, 10.287, 5.801], [6.995, 1.852, 4.859], [6.935, 0.161, 7.742], [1.551, 6.439, 3.494], [9.047, 8.307, 3.208], [7.89, 8.139, 6.667], [2.323, 7.029, 0.918], [1.817, 4.629, 9.717], [2.603, 3.438, 7.434], [5.608, 2.389, 2.714], [4.278, 4.416, 3.934], [8.182, 6.798, 9.472], [7.822, 1.186, 0.332], [9.71, 3.461, 4.176], [6.446, 4.907, 5.786], [9.088, 9.331, 9.113], [5.094, 6.467, 0.604], [6.12, 6.618, 7.666], [8.211, 4.759, 7.63], [7.471, 5.356, 0.715], [2.486, 8.447, 6.648], [1.934, 2.92, 3.988], [2.903, 9.583, 0.086], [3.281, 7.387, 9.443], [7.066, 3.387, 9.542], [0.597, 10.181, 8.145], [0.595, 5.087, 5.373], [7.926, 3.227, 2.115], [10.074, 2.223, 10.306], [5.336, 1.051, 0.27], [6.251, 10.111, 2.369], [1.999, 8.879, 2.699], [5.997, 9.31, 9.619], [3.749, 0.606, 2.408], [6.048, 7.386, 4.967], [1.739, 0.116, 4.488], [0.304, 8.129, 5.479], [2.086, 1.036, 6.703], [0.762, 8.216, 9.837], [4.021, 0.65, 8.713], [4.559, 3.682, 0.715], [9.551, 7.017, 0.984], [6.855, 10.091, 5.075], [4.424, 5.18, 8.838], [10.508, 3.795, 1.886], [1.969, 6.018, 7.51], [7.126, 7.867, 1.333], [8.956, 2.395, 6.978], [5.349, 2.953, 7.035], [0.038, 4.118, 7.775], [0.143, 10.568, 10.729], [2.109, 1.95, 9.67], [8.719, 9.729, 1.042], [6.272, 5.8, 2.962], [2.289, 4.485, 1.721], [8.807, 6.22, 5.41], [5.061, 8.96, 7.177], [9.78, 1.341, 2.356], [9.738, 4.772, 10.177], [3.97, 7.173, 3.054], [3.808, 6.364, 5.692], [4.323, 9.788, 4.46], [2.151, 2.008, 1.337], [4.119, 1.818, 4.735]], "Si": [[10.661, 9.598, 9.481], [8.704, 8.237, 1.668], [2.501, 7.384, 2.531], [9.356, 2.851, 2.666], [8.807, 5.962, 10.693], [1.616, 4.53, 8.062], [2.261, 8.17, 10.417], [6.418, 6.363, 1.498]]}}, "run_times": ["melt and quench on the learned potential PET-MAD-S 1.6 (with VASP's single points, to correct its pressure), 6 runs (98 to 104 atoms): 7,144 to 7,843 s each on 4 vCPUs (AMD EPYC).", "r²SCAN+rVV10 relaxation in VASP, 6 runs (98 to 104 atoms): 262 to 444 s each on 16 vCPUs (AMD EPYC, Intel Xeon).", "r²SCAN response to a field in VASP, 4 runs (98 to 104 atoms): 862 to 2,212 s each on 16 vCPUs (AMD EPYC).", "r²SCAN+rVV10 force constants in VASP, 4 runs (98 to 104 atoms): 437 to 877 s each on 16 vCPUs (AMD EPYC).", "r²SCAN+rVV10 elastic constants in VASP, 6 runs (98 to 104 atoms): 716 to 1,465 s each on 16 vCPUs (AMD EPYC, Intel Xeon).", "HSE06 levels in VASP, 4 runs (98 to 104 atoms): 113 to 234 s each on 16 vCPUs (AMD EPYC, Intel Xeon).", "r²SCAN optical spectrum in VASP, 4 runs (98 to 104 atoms): 467 to 916 s each on 16 vCPUs (AMD EPYC)."]}